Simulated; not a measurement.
{"formula": "Rb3Ce2BiSe6", "space_group": "C2/m", "property": "effective masses", "method": {"name": "r²SCAN+rVV10 without spin–orbit coupling or phonons, as the bare bands' conductivity masses, averaged over each edge's carriers at 300 K", "program": "The DFT code and BoltzTraP2 26.3.1"}, "notes": ["A carrier's mass is the harmonic mean over directions.", "The distance to the next band is the least at one k-point, among the states within 0.1 eV of the edge.", "Spin–orbit coupling on its heavy atoms can change the masses markedly.", "The moments are held in their order, which a real crystal may have lost at 300 K. Another order, even of nearly the same energy, can halve or double a heavy mass.", "Values are capped at 50 mₑ. A heavier mass is only rough, and the interpolation's noise can make it far too light.", "Coordinates of k are in the reciprocal axes of the conventional cell.", "The remaining notes are on the crystal's structure and ground state.", "r²SCAN leaves the 4f electron of trivalent Ce at the Fermi level, which can make an insulator a metal. A partly filled 4f shell has several states in r²SCAN, and a calculation can end in one that is up to 0.1 eV per atom above the lowest.", "With spin–orbit coupling a gap in r²SCAN+rVV10 is usually too narrow, so it needn't be nearer the real one than the gap without.", "r²SCAN+rVV10 can choose the wrong magnetic order, or give one to a crystal that really has none."], "caution": "Some of these results are doubtful; see the notes after them.", "structure": {"cell": {"a": 7.554, "b": 13.077, "c": 8.283, "beta": 107.67}, "sites": [["Rb", "2a", 0, 0, 0], ["Rb", "4g", 0, 0.3339, 0], ["Ce", "4h", 0, 0.1667, 0.5], ["Bi", "2d", 0, 0.5, 0.5], ["Se", "4i", 0.2364, 0, 0.7037], ["Se", "8j", 0.2335, 0.3343, 0.7039]], "relaxed_in": "r²SCAN+rVV10", "starting_structure": "a calculated one from the Alexandria database"}, "values": {"electron_mass_mₑ": 31, "electron_masses_by_direction_mₑ": {"along a": 21, "along b": 22, "normal to the ab plane": "over 50"}, "electron_density_of_states_mass_mₑ": 21, "effective_density_of_conduction_states_at_300_K_per_cm3": 2.4e+21, "conduction_bottom_at": "zone-boundary point k = (0, 1, 0.5)", "distance_to_the_next_conduction_band_of_its_spin_eV": 0.0, "hole_mass_mₑ": "over 50", "hole_masses_by_direction_mₑ": {"at 3° from c": "over 50", "across that direction": "over 50"}, "hole_density_of_states_mass_mₑ": 32, "effective_density_of_valence_states_at_300_K_per_cm3": 4.6e+21, "valence_top_at": "zone-boundary point k = (0, 1, 0)", "distance_to_the_next_valence_band_of_its_spin_eV": 1.55}, "ground_state": {"method": "r²SCAN+rVV10", "program": "dft", "energy_above_hull_meV_per_atom": 0, "magnetic_order": "antiferromagnetic"}, "notes_on_the_results": {"notes": ["Electrons, whose edge lies at the zone-boundary point k = (0, 1, 0.5): 20.6 mₑ along a, 21.8 along b and 290 normal to the ab plane, with a harmonic mean of 30.7. Their density-of-states mass, with all bands and valleys, is 20.6 mₑ. At the edge's own wavevector, the next band of its spin lies 0.08 eV higher. Among the states within 0.1 eV of the edge, that vertical distance falls to zero.", "The valence band comes within 0.02 eV of its top at the zone-boundary point k = (0, 1, 0.5) too.", "Holes, whose edge lies at the zone-boundary point k = (0, 1, 0): 3900 mₑ at 3° from c and 10000 across that direction, with a harmonic mean of 6600. Their band comes within 0.02 eV of that edge at the zone-boundary point k = (0, 1, 0.5), where the gap counts as direct. Their density-of-states mass, with all bands and valleys, is 32.4 mₑ. At the edge's own wavevector, the next band of its spin lies 1.81 eV lower. Among the states within 0.1 eV of the edge, that vertical distance falls to about 1.55 eV.", "HSE06 puts the conduction bottom at zone-boundary point k = (0, 1, 0), so the electrons' masses may differ from these.", "HSE06 puts the valence top near k = (0, 0.67, 0.33), so the holes' masses may differ from these.", "The gap of these bands, 1.07 eV, is well under HSE06's, 3.41, so their edges may be other states than the real ones, or have other shapes.", "The conduction band may be cerium's 4f, which r²SCAN misplaces.", "The remaining notes are on the crystal's structure and ground state.", "Beside the open 4f shell of trivalent Ce, the gap in r²SCAN+rVV10 usually opens at the 4f levels, and one of this size was typically a third of HSE06's in our tests."], "on_the_method": {"known_error": "We have no test on magnets or on bands as narrow as its electrons' and holes', whose masses depend strongly on the functional, and whose real carriers often hop as small polarons."}}, "run_times": {"this_property": ["r²SCAN+rVV10 single point with band energies, 4 runs (12 atoms, 100 k-points, spin-polarised): from 2.1 min (bands at 55 k-points) to 8.2 min (bands at 320 k-points) on 16 vCPUs, summing to 16 min.", "BoltzTraP2, band interpolation and Boltzmann transport (12 atoms, 10 bands, 97 irreducible k-points): 5 s on 4 vCPUs (Intel Xeon).", "Together these used 4.3 vCPU-hours."]}}